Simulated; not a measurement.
{"formula": "Y2PdPt", "space_group": "P4/mmm", "property": "electric field gradients and quadrupole couplings", "method": {"name": "r²SCAN", "program": "our DFT code", "known_error": "These runs use's own PAW data, which differ from the ground state's."}, "notes": ["The gradients are for atoms at rest. Vzz is the tensor's principal value of largest size. A coupling is the size of eQVzz/h, for the isotope's tabulated quadrupole moment Q (Stone, IAEA, INDC(NDS)-0833, 2021).", "Spin–orbit coupling is left out, which can move the gradients at and beside Pt. In our tests it moved some heavy elements' by next to nothing, and Bi's in Bi₂Se₃ by over half.", "We haven't compared a gradient at Pt with measurement, so the known error doesn't cover it."], "caution": "Some of these results are doubtful; see the notes after them.", "values": {"sites": {"Y": {"Vzz_1e21_V_per_m2": 1.72, "asymmetry": 0.62}, "Pd": {"Vzz_1e21_V_per_m2": -0.15, "asymmetry": 0.0, "isotope": "105Pd", "quadrupole_coupling_size_MHz": 2.41, "highest_NQR_line_MHz": 0.722}, "Pt": {"Vzz_1e21_V_per_m2": 2.13, "asymmetry": 0.0, "Vzz_axis": "along c"}}}, "structure": {"cell": {"a": 4.926, "c": 3.499}, "sites": [["Y", "2e", 0, 0.5, 0.5], ["Pd", "1a", 0, 0, 0], ["Pt", "1c", 0.5, 0.5, 0]], "relaxed_in": "r²SCAN", "starting_structure": "a calculated one from the Alexandria database"}, "ground_state": {"method": "r²SCAN", "program": "our DFT code", "energy_above_hull_meV_per_atom": 52, "magnetic_order": "none"}, "notes_on_the_results": {"notes": ["By Löwdin's projections in our DFT code, Pt's d orbitals hold 9.05 electrons, and dxy + dx²−y² − (dxz + dyz)/2 − dz² is −0.01, with z along the axis of Vzz. These counts move charge from anions to cations, so they compare only between sites with like neighbours, and to about 0.03 electron. A positive imbalance makes Vzz more positive, but uneven p orbitals, which aren't counted, often outweigh it.", "The gradient at Pd and Pt is what is left of large parts that cancel. In our repeats of gradients over 0.3 × 10²¹ V/m² that passed our other checks, our DFT code's and VASP's sizes differed by over a quarter at 3 of 36 sites of Pd.", "At Y and Pd, a coarser mesh of k-points may change the gradient by up to a quarter, or by 0.04 × 10²¹ V/m² where it is small.", "The remaining notes are on the crystal's structure and ground state.", "The crystal lies 52 meV per atom above another structure of this formula, one built by analogy with a form of Dy₂PdPt, in space group Pmc2_1."]}, "run_times": {"this_property": ["Our DFT code, r²SCAN single point with electric field gradients (4 atoms, 11,264 k-points): 2.4 min on 4 vCPUs (Intel Xeon).", "Our DFT code, r²SCAN single point with electric field gradients on a coarser k-mesh as a check (4 atoms, 4,608 k-points): 63 s on 4 vCPUs (Intel Xeon).", "Our DFT code, r²SCAN single point (4 atoms, 2,560 k-points): 23 s on 4 vCPUs (Intel Xeon).", "Together these used 15 vCPU-minutes."]}}